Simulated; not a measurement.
{"formula": "ZnAl2O4", "space_group": "Fd-3m", "property": "the optical frequencies, with the atoms that move in each", "method": {"name": "lattice dynamics at Γ, starting from the crystal as relaxed in BLYP", "program": "our DFT code", "run_in": "BLYP", "as_run": ["Our DFT code calculated the vibrations at Γ by perturbation theory in BLYP, for the relaxed crystal."], "in_general": "The harmonic frequencies at the zone centre of the primitive cell are calculated in the ground state's own method and magnetic order, for a metal or an insulator. They leave out the longitudinal shift, anharmonicity and the rest of the zone, so they can't show that a crystal is stable. Against 15 or more crystals' measurements, r²SCAN's and HSE06's highest frequency was typically 2 or 3% off, more if soft. Our DFT code gives the force constants, or VASP the forces on displaced atoms, from which our own scripts take them. The scripts impose the crystal's symmetry and the acoustic sum rule, and find the modes."}, "notes": ["Our DFT code calculated the vibrations at Γ by perturbation theory in BLYP, for the relaxed crystal."], "values": {"lowest_optical_vibration_at_Γ_in_cm⁻¹": 184, "highest_vibration_at_Γ_without_the_longitudinal_shift_in_cm⁻¹": 730}, "structure": {"origin_choice": 2, "cell": {"a": 8.23}, "sites": [["Zn", "8a", 0.125, 0.125, 0.125], ["Al", "16d", 0.5, 0.5, 0.5], ["O", "32e", 0.2647, 0.2647, 0.2647]], "relaxed_in": "BLYP", "starting_structure": "a measured one from the Crystallography Open Database"}, "notes_on_the_results": {"notes": ["Optical vibrations at Γ in cm⁻¹, each with the element that has the largest share of its kinetic energy: 184 (×3, 95% Zn), 209 (×3, 57% Zn), 246 (×3, 86% Al), 328 (×3, 100% O), 364 (×2, 100% Al), 392 (×2, 100% O), 423 (×3, 86% O), 435 (×3, 60% Al), 462 (×3, 96% O), 515 (×3, 56% O), 570 (×2, 100% O), 606 (×3, 51% O), 618 (×3, 99% O), 632 (100% Al), 720 (100% O), 730 (100% O). In a polar crystal these are the transverse frequencies.", "Each element's frequency in cm⁻¹, if one of its atoms moved in every primitive cell, all in step, with the other atoms held, as a root mean square over sites and directions: Zn 208, Al 420 and O 492. The root mean square of all the frequencies at Γ, with the three acoustic ones as zero, is 442 cm⁻¹."]}, "run_times": {"this_calculation": ["Our DFT code, BLYP DFPT Γ-point phonons with their ground state (14 atoms, 4×4×4 k-mesh): 36 s on 4 vCPUs (AMD EPYC)."]}}